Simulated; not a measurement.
{"layers_of": "N(CH3)3", "formula": "C3H9N", "series": "Only the coverage changes.", "face": "D0₂₃-ZrAl₃(110)", "about": "Part of a network of reactions for the thermal atomic layer deposition of ZrAl3 on itself. The slab was cut from the crystal at rev-vdW-DF2's lattice (a = 4.007, c = 17.296 Å), and is 8.6 Å thick, with its lowest 57% of atoms held and Al outermost. In rev-vdW-DF2 it had the lowest surface energy of 26 endings of 5 low-index faces that aren't polar, each in its smallest cell, at chemical potentials midway between those of the film's equilibria with its two neighbouring solids. In rev-vdW-DF2's tests of this slab with Cl, CO and an adatom, a finer k-mesh than the energies' moved an energy of adsorption by up to 0.03 eV (1.9%), a wider cell (where the site was the same) by 0.01 eV (0.7%), and more held layers by 0.05 eV (3.6%), where the percentages are of those energies' mean size. The film is taken to be this form of the crystal, though it may grow in another, or be amorphous.", "method": "Plane-wave PAW DFT in our DFT code. rev-vdW-DF2 made the structures and vibrations, from starts that learned potentials proposed, and r²SCAN+rVV10, optB88-vdW and RPBE are single points on those structures. optB88-vdW is close kin to rev-vdW-DF2, so their agreement shows little. RPBE has no dispersion, so it binds large fragments too weakly, to the slab and to each other. A star marks what is adsorbed. Energies are electronic, with no zero-point energy unless they say so. PET-MAD ran with D3 dispersion. The slab is Al66Zr18, with its lowest 48 atoms held, in a cell of 1.47 nm² by 25 Å, with a dipole correction. Its k-mesh is 2×2 shifted for structures and 3×3 shifted for energies, which are extrapolated from a Gaussian smearing of 0.2 eV. Each energy had a search for lower electronic states. rev-vdW-DF2's also tested for a magnet, and the other methods have spin only where it found one. Each layer is the lowest that was found with every copy whole and touching the slab, and with no atom of the slab over about 1.8 Å from its site. It has to repeat with the cell, so an order that doesn't fit is missed. Copies may not come within bonding distance, of about 1.25 single bonds, except by metal, Si or B atoms, or as bare P. Nothing here tests a layer against breaking up, or against a compound of the film.", "known_errors": ["Against 9 binding energies of H, O and small molecules on Ru, Rh and Ir, derived from measurements, the mean absolute error was 0.33 eV (29% of the mean size) in rev-vdW-DF2, 0.49 (43%) in r²SCAN+rVV10, 0.33 (29%) in optB88-vdW and 0.29 (25%) in RPBE. In rev-vdW-DF2, all of them were too strong. RPBE's error is mostly that of NH₃ and two alkanes, which it binds too weakly or not at all. In rev-vdW-DF2, 7 differences between them of over 0.2 eV (0.61 on average) were 25% off, and 100% had the right sign. So rev-vdW-DF2 missed our pass mark (0.2 eV and 25%, with differences under 50% off and 85% right in sign). Trends between faces are barely tested. No measured case had a halogen, a precursor or a large ligand, or was on Mo or a compound.", "Against the 7 densest layers seen in vacuum on Ru and Rh, the mean absolute error was 0.10 of a layer (17% of the mean size) in rev-vdW-DF2, 0.14 (23%) in r²SCAN+rVV10, 0.10 (17%) in optB88-vdW and 0.08 (14%) in RPBE. Ours end where one more molecule binds by under 30 kT, partly at assumed temperatures, and Cl's and Br's were 56% and 31% too dense in rev-vdW-DF2, though slow sticking may limit the measured ones. Against 2 measured falls of binding with coverage on Ru, the mean absolute error was 0.18 eV (41% of the mean size) in rev-vdW-DF2, 0.15 (34%) in r²SCAN+rVV10, 0.18 (40%) in optB88-vdW and 0.07 (16%) in RPBE. So rev-vdW-DF2 met our pass mark (20% in the layers, and 0.2 eV and 50% in the falls). No measured case was of a large ligand, or on Mo or a compound.", "For 42 random fragments and faces, a search twice as long from another seed differed by 0.010 eV a copy on average over 216 counts (4% of their mean change with coverage), and 0.24 at worst, where no atom of the slab had moved by over 0.8 Å. Where one had, it was 0.037 eV a copy on average over 69 counts (11% of their mean change with coverage), and 0.23 at worst.", "In 54 random cases with no spin in the narrower cells, VASP's r²SCAN+rVV10 gave the changes in a copy's mean energy with coverage within 0.011 eV of this program's on average (2.4% of their mean size), and 0.05 eV at worst."], "search": "At each count the learned potential PET-MAD began 80 to 96 relaxations, of ordered and random arrangements and of changes to the lowest. Another learned potential also ranked the lowest, with short anneals. DFT relaxed up to 5 of each count, and a lower one may exist.", "reaction": "N(CH3)3(g) → N(CH3)3*", "how_to_read": "A further copy's energy is the mean for those added since the row before. Structures have z from the clean slab's highest atom, and leave out H. Distances between copies leave out H.", "clean_face_in_rev-vdW-DF2": {"sides_Å": [[12.13, 0.0], [-0.21, 12.12]], "repeats_of_its_smallest_cell": 3, "work_function_eV": 4.21, "highest_atoms_Å": "Zr 9.42 6.63 -1.50; Zr 5.44 2.59 -1.50; Zr 1.26 10.68 -1.50; Zr 10.65 1.44 -1.50; Zr 6.47 9.53 -1.50; Zr 2.50 5.49 -1.50; Al 0.51 3.47 -1.13; Al 8.45 11.56 -1.13; Al 4.48 7.51 -1.12; Al 7.44 4.61 -1.13; Al 3.46 0.57 -1.13; Al 11.41 8.65 -1.13; Al 4.97 5.06 0.00; Al 1.00 1.02 0.00; Al 8.94 9.10 0.00; Al 6.94 7.06 0.00; Al 2.97 3.02 0.00; Al 10.91 11.10 0.00; Al 12.02 6.06 -0.31; Al 8.05 2.02 -0.31; Al 3.87 10.10 -0.31; Al 10.03 4.04 -0.31; Al 5.85 12.12 -0.31; Al 1.88 8.08 -0.31"}, "layers": [{"copies": 1, "per_nm²": 0.7, "each_further_copy_eV": {"rev-vdW-DF2": -1.15, "r²SCAN+rVV10": -1.26, "optB88-vdW": -1.2, "RPBE": -0.39, "range": "0.87 eV, 87% of their mean size (0.11 eV without RPBE)", "signs": "agree"}, "in_rev-vdW-DF2": {"copies_by_their_bonds": {"N to 1 Al": 1}, "bonds_to_the_slab_Å": {"N–Al": "2.16"}, "mean_bader_charge_e": -0.11, "work_function_eV": 3.39, "largest_move_of_a_slab_atom_Å": 0.14, "structure_Å": "C 12.65 14.58 2.75; N 12.95 13.20 2.30; C 14.31 12.81 2.75; C 11.97 12.28 2.91"}}, {"copies": 2, "per_nm²": 1.4, "each_further_copy_eV": {"rev-vdW-DF2": -1.02, "r²SCAN+rVV10": -1.12, "optB88-vdW": -1.07, "RPBE": -0.25, "range": "0.87 eV, 101% of their mean size (0.10 eV without RPBE)", "signs": "agree"}, "mean_of_all_copies_eV": {"rev-vdW-DF2": -1.09, "r²SCAN+rVV10": -1.19, "optB88-vdW": -1.14, "RPBE": -0.32}, "in_rev-vdW-DF2": {"copies_by_their_bonds": {"N to 1 Al": 2}, "bonds_to_the_slab_Å": {"N–Al": "2.18"}, "to_the_nearest_other_copy_Å": "5.95", "mean_bader_charge_e": -0.13, "work_function_eV": 2.75, "largest_move_of_a_slab_atom_Å": 0.13, "structure_Å": "C 5.52 7.36 2.74; N 6.89 7.02 2.30; C 7.26 5.66 2.75; C 7.84 7.99 2.91; C 2.41 0.72 2.75; N 1.04 1.07 2.30; C 0.69 2.44 2.74; C 0.08 0.12 2.91"}}, {"copies": 3, "per_nm²": 2.0, "each_further_copy_eV": {"rev-vdW-DF2": -0.87, "r²SCAN+rVV10": -0.95, "optB88-vdW": -0.95, "RPBE": 0.18, "range": "1.13 eV, 153% of their mean size (0.08 eV without RPBE)", "signs": "differ, but only by RPBE's"}, "mean_of_all_copies_eV": {"rev-vdW-DF2": -1.02, "r²SCAN+rVV10": -1.11, "optB88-vdW": -1.08, "RPBE": -0.15}, "in_rev-vdW-DF2": {"copies_by_their_bonds": {"N to 1 Al": 3}, "bonds_to_the_slab_Å": {"N–Al": "2.20"}, "to_the_nearest_other_copy_Å": "3.81 to 3.82", "mean_bader_charge_e": -0.14, "work_function_eV": 2.34, "largest_move_of_a_slab_atom_Å": 0.15, "structure_Å": "C 5.49 7.34 2.69; N 6.87 7.00 2.28; C 7.22 5.63 2.70; C 7.79 7.95 2.93; C 3.25 1.58 2.70; N 2.90 2.96 2.28; C 1.52 3.30 2.69; C 3.82 3.90 2.93; C 11.20 9.66 2.69; N 10.85 11.03 2.28; C 9.47 11.37 2.69; C 11.78 11.97 2.93"}}, {"copies": 4, "per_nm²": 2.7, "each_further_copy_eV": {"rev-vdW-DF2": -0.77, "r²SCAN+rVV10": -0.72, "optB88-vdW": -0.9, "RPBE": 0.24, "range": "1.14 eV, 173% of their mean size (0.18 eV without RPBE)", "signs": "differ, but only by RPBE's"}, "mean_of_all_copies_eV": {"rev-vdW-DF2": -0.95, "r²SCAN+rVV10": -1.01, "optB88-vdW": -1.03, "RPBE": -0.05}, "in_rev-vdW-DF2": {"copies_by_their_bonds": {"N to 1 Al": 4}, "bonds_to_the_slab_Å": {"N–Al": "2.27"}, "to_the_nearest_other_copy_Å": "3.41 to 3.82", "mean_bader_charge_e": -0.16, "work_function_eV": 2.17, "largest_move_of_a_slab_atom_Å": 0.16, "structure_Å": "C 3.10 9.28 2.70; N 3.98 10.30 2.12; C 3.51 11.64 2.52; C 5.36 10.09 2.59; C 12.38 4.53 2.52; N 11.91 5.87 2.12; C 12.79 6.89 2.70; C 10.53 6.08 2.59; C 4.75 5.86 3.06; N 5.36 4.71 2.36; C 6.81 4.68 2.64; C 4.77 3.45 2.85; C 11.14 10.31 3.06; N 10.53 11.46 2.36; C 9.08 11.49 2.64; C 11.13 12.71 2.85"}}], "denser_layers": "With 5 copies DFT's relaxations left no such layer: a copy rose out of contact with the slab (7 starts). So the last row is where the search ended, and a real layer may saturate before or after it.", "whether_the_methods_agree_on_further_copies": {"margin_eV": 0.05, "on_each_member's_sign": {"agree": 2, "disagree": 2}, "on_each_pair's_order": {"agree": 6, "disagree": 0}}, "run_times": ["a search for a fragment's layers with the learned potential PET-MAD (162 atoms): 1,609 s on 16 vCPUs (Intel Xeon).", "anneals by molecular dynamics, and relaxations with a learned potential, and not DFT, 5 runs (97 to 149 atoms): 103 to 127 s each on one shared H100.", "relaxations with a learned potential, and not DFT, 5 runs (97 to 149 atoms): 2 to 4 s each on one shared H100.", "rev-vdW-DF2 relaxation of a slab in our DFT code, 26 runs (84 to 149 atoms): 34 to 716 s each on 16 vCPUs (AMD EPYC, Intel Xeon).", "rev-vdW-DF2 single point on a slab in our DFT code, with a search for lower electronic states, 6 runs (84 to 136 atoms): 63 to 541 s each on 16 vCPUs (AMD EPYC, Intel Xeon).", "r²SCAN+rVV10 single point on a slab in our DFT code, with a search for lower electronic states, 5 runs (84 to 136 atoms): 99 to 369 s each on 16 vCPUs (AMD EPYC, Intel Xeon).", "optB88-vdW single point on a slab in our DFT code, with a search for lower electronic states, 5 runs (84 to 136 atoms): 29 to 98 s each on 16 vCPUs (AMD EPYC, Intel Xeon).", "RPBE single point on a slab in our DFT code, with a search for lower electronic states, 5 runs (84 to 136 atoms): 31 to 68 s each on 16 vCPUs (AMD EPYC, Intel Xeon)."]}